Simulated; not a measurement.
{"formula": "Rb3Os2Br9", "space_group": "P6_3/mmc", "property": "relaxed structure and formation energy", "method": {"name": "r²SCAN+rVV10", "program": "dft"}, "notes": ["A learned potential took the relaxation's first steps, and DFT finished it. No distortion of lower symmetry was looked for, except any that an order of spins or orbitals brings, so the crystal may be unstable against one.", "The values with spin–orbit coupling rest on a further run, with no atom moved. All the others leave it out.", "The hull is built from a list of measured and predicted phases of these elements, in the same method. Most of those were relaxed by a learned potential and then loosely by DFT, which in a few left the potential's cell as it was.", "In our tests the cohesive energies of 22 transition metals missed by 0.4 eV per atom on average, and a compound carries its elements' errors in proportion.", "A label such as Rb1 counts that element's sites, in the structure's order.", "The formation energy is relative to bcc Rb, hcp Os and solid Br₂.", "Our list of phases has no other structure of this formula, so none was compared."], "caution": "Some of these results are doubtful; see the notes after them.", "structure": {"cell": {"a": 7.366, "c": 17.78}, "sites": [["Rb", "2b", 0, 0, 0.25], ["Rb", "4f", "1/3", "2/3", 0.0692], ["Os", "4f", "1/3", "2/3", 0.6747], ["Br", "6h", 0.498, -0.004, 0.25], ["Br", "12k", 0.1741, 0.3482, 0.5926]], "relaxed_in": "r²SCAN+rVV10", "before_relaxation": {"source": "a calculated one from the Materials Project", "space_group": "P6_3/mmc", "cell": {"a": 7.489, "c": 18.221}, "sites": [["Rb", "2b", 0, 0, 0.25], ["Rb", "4f", "1/3", "2/3", 0.0644], ["Os", "4f", "1/3", "2/3", 0.676], ["Br", "6h", 0.5006, 0.0012, 0.25], ["Br", "12k", 0.1761, 0.3522, 0.5955]]}}, "values": {"formation_energy_eV_per_atom": -0.989, "energy_above_hull_meV_per_atom": 60, "cohesive_energy_eV_per_atom": 3.35, "band_gap_eV": 0.61, "gap_is_direct": false, "least_direct_gap_eV": 0.77, "density_g_per_cm3": 5.39, "volume_Å3_per_atom": 29.84, "magnetic_order": "none", "formation_energy_with_spin_orbit_eV_per_atom": -0.99, "band_gap_with_spin_orbit_eV": 0.57, "least_direct_gap_with_spin_orbit_eV": 0.66, "dimensions_of_bonding": 3, "is_polar": false, "nearest_neighbours_Å": {"Os–Br": 2.5, "Rb–Br": 3.52}, "neighbours": {"Rb1": "12 Br (6 at 3.57 and 6 at 3.68 Å) [RbBr₁₂ anticuboctahedron]", "Rb2": "12 Br (3 at 3.52, 6 at 3.71 and 3 at 3.84 Å) [RbBr₁₂ cuboctahedron]", "Os": "6 Br (3 at 2.50 and 3 at 2.53 Å) and 1 Os at 2.68 Å [OsBr₆ octahedron, angles 88 to 95°]", "Br1": "2 Os at 2.53 Å (64° apart) and 4 Rb (2 at 3.68 and 2 at 3.84 Å)", "Br2": "1 Os at 2.50 Å and 4 Rb (1 at 3.52, 1 at 3.57 and 2 at 3.71 Å)"}, "lowest_mixture_of_other_formulas": [{"formula": "Rb2OsBr6", "space_group": "Fm-3m", "share_of_atoms": 0.964, "formation_energy_eV_per_atom": -1.087, "structure_is_by_analogy": true}, {"formula": "Os", "share_of_atoms": 0.036}], "energy_above_that_mixture_meV_per_atom": 60}, "notes_on_the_results": {"notes": ["With a gap as narrow as this crystal's, r²SCAN+rVV10 can put the wrong valley lowest, as it does in Ge.", "Through its 6 Br, Os shares a face with 1 Os. That count leaves out Rb.", "The relaxed crystal is itself among the listed phases, one from the Materials Project, and the Materials Project or the COD lists a sample in its space group.", "No lower state came from starting with parallel or opposed spins.", "The band gap is indirect, from M to Γ. The least direct gap lies at Γ.", "At its size, the gap in r²SCAN+rVV10 is typically 20 to 40% too narrow, by our tests, and can be under half the real one."], "on_the_method": {"known_error": "On compounds with a large volume per atom in our tests, it missed measured formation enthalpies by 0.06 eV per atom and volumes by 1.7% on average. Its competing phases and elements may have used any of our builds. Put on one zero, their energies agreed within 0.13 meV per atom in nine of ten, but about one magnetic run in fifty ended in another state."}}, "run_times": {"relaxation_and_ground_state": ["r²SCAN+rVV10 single point, 4 runs (28 atoms): from 10 s (75 k-points) to 19 s (32 k-points, spin-polarised, light settings) on 16 vCPUs (AMD EPYC), summing to 59 s.", "r²SCAN+rVV10 single point, 2 runs (28 atoms, 32 k-points): 19 s and 20 s (light settings) on 4 vCPUs (AMD EPYC).", "r²SCAN+rVV10 relaxation (28 atoms, 32 k-points, 6 steps): 23 s on 16 vCPUs (AMD EPYC).", "r²SCAN+rVV10 single point with band energies, 2 runs (28 atoms, 50 k-points): 11 s (bands at 9 k-points) and 22 s (bands at 39 k-points) on 16 vCPUs (AMD EPYC).", "r²SCAN+rVV10+SOC single point with band energies (28 atoms, 32 k-points, bands at 10 k-points): 34 s on 16 vCPUs (AMD EPYC).", "Together these used 42 vCPU-minutes."]}}